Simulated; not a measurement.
{"formula": "HfTi2Pd2", "space_group": "I4/mmm", "property": "optical response and colour of a metal", "method": {"name": "r²SCAN", "program": "dft", "known_error": "In our tests on 21 metals, its reflectance near 633 nm missed the measured one by 4 percentage points in the median, but by 19 to 28 in copper, TiN and AuAl₂, and in an earlier test by 38 in VN."}, "notes": ["The spectrum is that of independent particles, without local fields or spin–orbit coupling. The free electrons' damping isn't calculated, but taken as 0.1 eV. The transitions between bands are smeared by 0.1 eV, and their lifetimes, which would smooth peaks and dips, are left out.", "A reflectance is a flat surface's at normal incidence, and the colour is that of its mirror reflection in daylight. They and ε are means over polarisations. The film is free-standing and has that mean ε, and the sunlight is AM1.5G. The sphere is far smaller than the wavelength, and a value for a range is a mean over photon energy.", "These are the figures of the magnetic order that is given, and can change much with that order. The plasma energy and colour can be far off if the moments are false.", "The lowest plasmon is taken as the first energy at which ε₁ rises through zero with an ε₂ under 2, or under 5 if that zero is sharp. The strongest peak of energy loss can lie far higher. Over 8 eV ε₁ often grazes zero, so the plasmon can be many eV wide, and another zero could have counted. Its energy hasn't been tested against measurement."], "caution": "The crystal's structure or ground state is in some doubt; see the notes after the results.", "values": {"unscreened_plasma_energy_of_free_electrons_eV": 4.24, "least_unscreened_plasma_energy_over_polarisations_eV": 2.83, "polarisation_of_plasmon_and_onset": "across c", "lowest_plasmon_eV": 11.45, "interband_onset_eV": null, "reflectance_percent": {"450 nm": 54, "550 nm": 64, "633 nm": 62, "650 nm": 62}, "permittivity_at_633_nm": {"ε1": -5.8, "ε2": 24}, "interband_ε2": {"0.5 eV": 87, "0.75 eV": 60, "1 eV": 42, "1.25 eV": 32, "1.5 eV": 32, "2 eV": 24, "3 eV": 7.7, "5 eV": 11}, "plasmonic_quality_−ε1/ε2_at_633_nm": 0.24, "colour_CIELAB": {"L*": 84, "a*": -6, "b*": 8, "C*": 10}, "sunlight_absorbed_by_an_opaque_piece_percent": 37, "daylight_through_a_10_nm_film_percent": 20, "width_of_hyperbolic_range_eV": 0.0, "absorption_of_a_small_sphere_in_water_um2_per_um3": {"400 to 700 nm": 20, "700 to 1350 nm": 4.3}, "mean_interband_ε2_from_800_to_2500_nm": 48}, "structure": {"cell": {"a": 3.046, "c": 17.964}, "sites": [["Hf", "2a", 0, 0, 0], ["Ti", "4e", 0, 0, 0.201], ["Pd", "4e", 0, 0, 0.39]], "relaxed_in": "r²SCAN", "starting_structure": "a calculated one from the Alexandria database"}, "ground_state": {"method": "r²SCAN", "program": "dft", "energy_above_hull_meV_per_atom": 36, "magnetic_order": "ferromagnetic", "kind_of_order_is_decided_in_this_method": false}, "notes_on_the_results": {"notes": ["The free electrons' plasma energy is 4.24 eV (4.8 across c and 2.8 along c). The plasmon is given for light polarised across c, where the crystal conducts best. That polarisation's ε₁ first rises through zero at 3.07 eV, but with an ε₂ of 8.0 that is too damped to count as a plasmon. The lowest zero that is sharp, or has little loss, is the plasmon at 11.45 eV.", "Up to 8 eV, the mean ε₂ of the transitions between bands has a local peak of 12 at 4.5 eV. For light polarised across c, the ε₂ of the transitions between bands is already over 1 at 0.3 eV, the lowest energy that is looked at, so no onset is given. A clear window, in which it stays under 1 just above the plasmon, is looked for only where the plasmon lies under 5 eV.", "At 633 nm, depending on the polarisation, it reflects 60% across c and 66% along c, a contrast of 6 points.", "Between 0.5 and 5 eV, a small sphere of it in water absorbs with its most prominent peak at 2.96 eV, where its cross-section for each volume is 38 μm² per μm³ and ε is −2.2 + 8.1i for the polarisation that absorbs most. By 5 eV that cross-section has risen further, to 48. The sphere's plasmon needs ε₁ near −3.5 and a small ε₂.", "From 1.05 eV to 1.55 eV, ε₁ is negative for one polarisation and positive for another, and that is the widest of several such stretches. But to count as hyperbolic it has to be larger in size than ε₂ in both, and no such range is 0.05 eV wide. Within that stretch it comes nearest at 1.28 eV, where ε is −13 + 32i across c and 11 + 32i along c.", "The remaining notes are on the crystal's structure and ground state.", "The magnetic order is undecided, since the lowest states are too close to rank with confidence. DFT often gives a metal weak moments that the real one lacks, so this one's may not be real."]}, "run_times": {"this_property": ["r²SCAN single point with independent-particle optics (5 atoms, 1,024 k-points, 512-point k-mesh for the optics, 96 bands, k·p interpolation between the k-points, spin-polarised): 1.7 min on 4 vCPUs (AMD EPYC)."]}}